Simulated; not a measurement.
{"material": "amorphous Zr₈₄Y₁₆ oxide", "nominal_atomic_percent": {"O": 65.75, "Y": 5.48, "Zr": 28.77}, "how_its_cells_were_made": "The learned potential PET-MAD-S 1.6 cooled 6 melts of about 101 atoms (starting temperature 3600 to 4200 K) at 80 to 830 K/ps, with its pressure corrected to DFT's, to 45% of their starting temperature, and then to 300 K in a few ps. VASP, in r²SCAN+rVV10 without spin, then relaxed each glass's atoms and volume at 0 K. Springs kept the hot anions from pairing. So fast a quench leaves more disorder than a real glass has, and the composition may really crystallise or unmix.", "cell": "Number 4 of 6. One cell's values scatter about the glass's.", "atoms_in_the_cell": {"O": 65, "Y": 6, "Zr": 28}, "structure": {"method": "A learned potential's quench, last relaxed in r²SCAN+rVV10 by our DFT code.", "cubic_cell_side_angstrom": 10.833, "positions_angstrom": {"O": [[4.43, 9.77, 9.82], [3.79, 3.86, 4.68], [4.07, 8.69, 7.29], [9.38, 1.03, 9.55], [8.87, 5.05, 9.44], [10.6, 9.9, 0.0], [9.12, 9.45, 8.29], [4.37, 1.5, 9.41], [7.19, 5.27, 5.25], [1.71, 3.54, 0.11], [8.85, 9.41, 2.1], [6.76, 7.8, 6.37], [3.07, 2.7, 2.39], [3.48, 6.83, 9.48], [1.44, 8.14, 6.04], [1.58, 2.33, 4.8], [0.89, 4.02, 6.44], [9.5, 3.34, 0.35], [7.36, 9.7, 10.72], [0.96, 8.64, 3.58], [1.39, 0.9, 8.95], [5.59, 3.11, 6.2], [7.95, 0.74, 5.63], [9.02, 7.45, 0.27], [4.93, 0.75, 1.03], [8.97, 6.87, 7.41], [0.61, 6.22, 0.55], [7.3, 3.37, 3.2], [4.67, 0.32, 6.23], [5.41, 8.55, 1.59], [9.17, 5.0, 2.38], [6.84, 1.63, 8.46], [6.6, 10.01, 7.98], [10.42, 0.41, 6.99], [5.14, 5.7, 3.54], [8.08, 1.05, 2.57], [3.14, 2.35, 7.2], [5.21, 1.37, 3.68], [3.32, 6.34, 5.93], [6.44, 3.87, 9.61], [9.4, 9.04, 5.23], [1.97, 5.66, 3.51], [1.25, 5.94, 8.52], [9.63, 3.15, 4.51], [5.14, 3.63, 1.29], [6.05, 7.24, 10.16], [7.3, 1.57, 0.22], [3.7, 5.87, 0.96], [1.98, 1.08, 0.76], [10.39, 1.3, 1.45], [3.82, 4.03, 9.8], [4.06, 8.64, 4.46], [0.51, 3.33, 2.65], [6.96, 5.82, 1.13], [1.7, 8.98, 8.59], [2.72, 0.28, 3.72], [1.96, 0.22, 6.27], [10.11, 5.8, 5.24], [10.57, 0.32, 3.88], [2.56, 8.69, 1.27], [8.7, 3.1, 7.43], [7.82, 7.3, 3.32], [0.13, 3.13, 8.73], [5.01, 5.11, 7.72], [6.47, 9.78, 4.09]], "Y": [[0.4, 8.36, 1.45], [7.47, 8.0, 8.56], [4.48, 10.13, 2.86], [10.21, 5.06, 7.62], [7.69, 2.97, 5.51], [3.29, 10.69, 8.04]], "Zr": [[5.0, 3.1, 8.16], [2.14, 5.4, 10.24], [5.04, 5.13, 5.73], [2.43, 7.48, 4.41], [8.38, 10.33, 3.99], [7.36, 8.02, 1.3], [0.43, 2.06, 10.44], [3.52, 2.34, 0.36], [8.32, 0.38, 7.56], [5.45, 9.3, 5.95], [8.57, 7.11, 5.5], [3.6, 4.62, 2.75], [8.28, 3.02, 9.43], [3.64, 1.75, 5.11], [9.36, 2.9, 2.5], [5.41, 5.32, 10.54], [0.52, 4.3, 4.52], [7.15, 5.43, 3.12], [0.09, 10.08, 8.86], [6.0, 0.25, 9.9], [9.52, 5.52, 0.44], [4.06, 8.19, 0.11], [0.56, 9.97, 5.25], [2.6, 7.32, 7.62], [1.33, 1.42, 2.8], [6.19, 2.01, 2.1], [8.85, 0.11, 0.7], [1.07, 2.09, 7.07]]}}, "density": {"method": "The volume that VASP's r²SCAN+rVV10 gave after the learned potential's quench.", "known_error": "It was 4% from the measured density (root mean square) in 45 oxide glasses and dense films.", "g_per_cm3": 5.39}, "thermal_conductivity": {"method": "Calculated by the harmonic theory of Allen and Feldman, in r²SCAN+rVV10 without spin, by our plane-wave PAW DFT code. That relaxed the cell's atoms again at its volume, to 0.003 eV/Å, and found its force constants by perturbation theory, at 500 eV and Γ. They were interpolated to 4×4×4 wavevectors, with the long-ranged forces of the Born charges. A mode's diffusivity sums its couplings to the others by the heat flux, and we gave that sum's delta function a Gaussian's standard deviation of 1.1 meV, which is four spacings of the lower half of the modes. The modes have Bose–Einstein statistics, and the structure is frozen at every temperature. Anharmonicity, the long free paths of sound waves, any electrons' heat and a film's interfaces are left out.", "known_error": "It usually reads low, and it failed its check on films. For about 55 bulk oxide glasses at room temperature, it gave a median 0.8 of the measured value, and 0.65 to 1.1 for eight in ten. About a quarter of those were measured as diffusivities, which we multiplied by our own heat capacities. For 19 oxide and nitride films the median was 0.8 too, but that range was 0.5 to 1.6, and it predicted the changes between one laboratory's films no better than assuming none. In–Zn and In–Ga–Zn oxides read 0.45 to 0.75, and no oxide of Hf or Zr could be checked. Other temperatures are nearly unchecked, and the cold values can be much lower still, as Si₃N₄'s was at 100 K.", "at_300_k_w_per_m_k": 0.995, "along_x_y_and_z_at_300_k_w_per_m_k": [1.01, 0.965, 1.01], "by_temperature_w_per_m_k": {"100 K": 0.485, "150 K": 0.688, "200 K": 0.83, "250 K": 0.927, "300 K": 0.995, "400 K": 1.08, "500 K": 1.12, "600 K": 1.15}}, "dielectric_response": {"method": "Perturbation theory in r²SCAN+rVV10 by our DFT code, on a shifted 2×2×2 mesh, with the ions' part from the harmonic modes at Γ. One soft mode can dominate that part in a cell.", "known_error": "These weren't themselves checked against measurements. In 356 oxide cells both constants were a median 2% above those of a method in VASP, whose static constant erred by about 25% against measured oxides. That one was 1.6 to 1.8 times too high for five of nine films with much La or Zr, and only 0.4 to 0.6 of the four highest measured constants, those of Nb₂O₅, SrTa₂O₆, LaLuO₃ and a bismuth borate.", "electronic_dielectric_constant": 4.52, "static_dielectric_constant": 24.2, "mean_born_charges_e": {"O": -2.56, "Y": 4.01, "Zr": 5.07}}, "notes_on_the_results": {"remarks": ["2 of the 6 melts showed Bragg peaks at first, and ended amorphous only when cooled again, faster."]}, "run_times": ["r²SCAN+rVV10 relaxation, perturbation theory with a field and Allen–Feldman sums in our DFT code (99 atoms): 462 s on 16 vCPUs (AMD EPYC)."]}